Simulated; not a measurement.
{"formula": "Ba2H3I", "space_group": "P-3m1", "property": "large polarons", "method": {"name": "r²SCAN, by Fröhlich's model and Feynman's solution of it, from the band masses, the Born charges and the vibrations at Γ", "program": "dft", "known_error": "In our tests on six simple semiconductors and halides, the electrons' coupling lay within 20% of the value that follows from measurements in five (listed by Devreese, arXiv:cond-mat/0004497) and was half of it in CuCl (whose measured phonon we took from memory), and holes, edges of d or f bands and compounds of Pb, Bi or Po weren't tested."}, "notes": ["Spin–orbit coupling is left out. Where an edge is made of the levels of I, other than s levels, it can change that carrier's mass severalfold, and the other values change with the mass.", "Masses are in electron masses, at the polar phonons' energy from each band edge, and α is the Fröhlich coupling. The model leaves out short-range forces, which can trap a carrier whatever its α.", "Here k is in the reciprocal vectors of the cell that is given.", "The remaining notes are on the crystal's structure and ground state.", "The gap in r²SCAN is typically 20 to 30% too narrow, by our tests."], "structure": {"cell": {"a": 4.511, "c": 8.094}, "sites": [["Ba", "2d", "1/3", "2/3", 0.184], ["H", "1a", 0, 0, 0], ["H", "2d", "1/3", "2/3", 0.8564], ["I", "1b", 0, 0, 0.5]], "relaxed_in": "r²SCAN", "starting_structure": "a calculated one from the Materials Project"}, "values": {"electron_frohlich_coupling": 1.61, "electron_polaron_binding_meV": 112, "electron_polaron_mass_m_e": 0.68, "hole_frohlich_coupling": 1.78, "hole_polaron_binding_meV": 118, "hole_polaron_mass_m_e": 0.8, "mean_longitudinal_polar_phonon_meV": 68}, "ground_state": {"method": "r²SCAN", "program": "dft", "energy_above_hull_meV_per_atom": 0, "magnetic_order": "none"}, "notes_on_the_results": {"notes": ["ε∞ is 4.16 and ε₀ is 10.7, and 1/ε∞ − 1/ε₀, as a mean over directions, is 0.146. The longitudinal polar modes that screen most lie between 13 and 117 meV. One mean stands for them only roughly.", "Electrons, at L: the conductivity mass is 0.49, and α uses ⟨√m⟩² = 0.53. Summed over the polar modes, α is 1.61, and with a mean phonon of 68 meV the length √(ħ/2mω) is 10.3 Å. The polaron is bound by 112 meV, and its mass is 0.68. By direction and band, the masses run from about 0.34 to 1.3 or more, so one mass stands for them only roughly. Another valley at a point near k = (0.16, 0.16, 0.5), 0.13 eV further from the gap, is left out.", "Holes, at A: the conductivity mass is 0.50, and α uses ⟨√m⟩² = 0.63. Summed over the polar modes, α is 1.78, and with a mean phonon of 65 meV the length √(ħ/2mω) is 9.7 Å. The polaron is bound by 118 meV, and its mass is 0.80. With the band's anisotropy, the coupling adds to the polaron's mass, to first order, as α = 2.46 would in a round band. By direction and band, the masses run from about 0.30 to 18 or more, so one mass stands for them only roughly. The band is no ellipsoid, and by a rough estimate its warping could change the polaron's mass by a tenth to a fifth. At 0.39 Å⁻¹ from this edge the band is still within 0.04 eV of it, so these carriers' values are rough.", "Each band within 0.12 eV of an edge is calculated out to 0.4 Å⁻¹ from it, and interpolated smoothly between the calculated directions. The conductivity mass is from the carriers' mean squared speed in those bands, by Boltzmann's weights. Their kT is set to two fifths of the phonons' energy, so that a parabolic band's current would be carried at that energy.", "For the coupling and the range of masses, a band is taken as a parabola in each direction, which understates α and the polaron's mass where it flattens further out. Where it doesn't reach the phonons' energy, the parabola is fitted where it comes nearest to that, and is rough. In the coupling, a split-off band counts by its Boltzmann factor at 300 K, or is left out if it's over 0.04 eV away and flat in some direction. A polaron's mass is the conductivity mass times the factor that Feynman's whole solution gives for the ellipsoid that best fits its band."]}, "run_times": {"this_property": ["r²SCAN DFPT Γ-point phonons, permittivity and Born charges with their ground state (6 atoms, 75 k-points, further k-points of its own for the field's response): 29 s on 4 vCPUs (Intel Xeon 6975P-C).", "r²SCAN single point with band energies, 5 runs (6 atoms, 75 k-points): from 4 s (bands at 98 k-points) to 11 s (bands at 56 k-points) on 4 vCPUs, summing to 30 s.", "r²SCAN single point with band energies (6 atoms, 75 k-points, bands at 169 k-points): 19 s on 4 vCPUs (Intel Xeon).", "Together these used 5.2 vCPU-minutes."]}}